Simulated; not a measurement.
{"formula": "La2RhIn8", "space_group": "P4/mmm", "property": "electric field gradients and quadrupole couplings", "method": {"name": "r²SCAN", "program": "dft", "known_error": "In our tests on 74 crystals, 83 quadrupole couplings of various elements lay typically 10% from the measured ones, and within 25% four times in five, though small ones can be far off."}, "notes": ["The gradients are for atoms at rest. Vzz is the tensor's principal value of largest size. A coupling is the size of eQVzz/h, for the isotope's tabulated quadrupole moment Q (Stone, IAEA, INDC(NDS)-0833, 2021). A site's number counts its element's sites in the structure's order.", "Spin–orbit coupling is left out, which can move the gradients at and beside In. In our tests it moved some heavy elements' by next to nothing, and Bi's in Bi₂Se₃ by over half."], "caution": "Some of these results are doubtful; see the notes after them.", "values": {"sites": {"La": {"Vzz_1e21_V_per_m2": 0.24, "asymmetry": 0.0, "isotope": "139La", "quadrupole_coupling_size_MHz": 1.19, "highest_NQR_line_MHz": 0.255}, "Rh": {"Vzz_1e21_V_per_m2": null}, "In1": {"Vzz_1e21_V_per_m2": 12.0, "asymmetry": 0.13, "Vzz_axis": "at right angles to c", "isotope": "115In", "quadrupole_coupling_size_MHz": 225, "highest_NQR_line_MHz": 37.4}, "In2": {"Vzz_1e21_V_per_m2": 9.69, "asymmetry": 0.0, "Vzz_axis": "along c", "isotope": "115In", "quadrupole_coupling_size_MHz": 181, "highest_NQR_line_MHz": 30.1}, "In3": {"Vzz_1e21_V_per_m2": 20.7, "asymmetry": 0.37, "Vzz_axis": "at right angles to c", "isotope": "115In", "quadrupole_coupling_size_MHz": 387, "highest_NQR_line_MHz": 63.7}}}, "structure": {"cell": {"a": 4.721, "c": 12.442}, "sites": [["La", "2g", 0, 0, 0.3055], ["Rh", "1a", 0, 0, 0], ["In", "2e", 0, 0.5, 0.5], ["In", "2h", 0.5, 0.5, 0.3055], ["In", "4i", 0, 0.5, 0.1177]], "relaxed_in": "r²SCAN", "starting_structure": "a measured one from the Crystallography Open Database"}, "ground_state": {"method": "r²SCAN", "program": "dft", "energy_above_hull_meV_per_atom": 1, "magnetic_order": "none"}, "notes_on_the_results": {"notes": ["In 10²¹ V/m², Vzz comes out as −1.44 (asymmetry 0.00) at Rh. That isn't given as a value, since it changes much with the k-points.", "At In1, a coarser mesh of k-points changes the gradient by 8%.", "By Löwdin's projections, In1's p orbital along the axis of Vzz holds 0.53 electrons, and the two across it 0.68 each on average; In2's p orbital along the axis of Vzz holds 0.58 electrons, and the two across it 0.68 each on average; In3's p orbital along the axis of Vzz holds 0.49 electrons, and the two across it 0.72 each on average. These counts move charge from anions to cations, so they compare only between sites with like neighbours, and to about 0.03 electron. In our tests such counts followed large changes of a gradient, but not always those of about 10%.", "At La, a coarser mesh of k-points may change the gradient by up to a quarter, or by 0.04 × 10²¹ V/m² where it is small."]}, "run_times": {"this_property": ["r²SCAN single point with electric field gradients (11 atoms, 726 k-points): 15 s on 16 vCPUs (AMD EPYC).", "r²SCAN single point with electric field gradients (11 atoms, 324 k-points): 17 s on 4 vCPUs (AMD EPYC).", "r²SCAN single point (11 atoms, 324 k-points): 19 s on 4 vCPUs (AMD EPYC).", "Together these used 6.4 vCPU-minutes."]}}